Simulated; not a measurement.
{"formula": "LaPd2In", "space_group": "Pmma", "property": "electric field gradients and quadrupole couplings", "method": {"name": "r²SCAN", "program": "our DFT code", "known_error": "In our tests on 74 crystals, 83 quadrupole couplings of various elements lay typically 10% from the measured ones, and within 25% four times in five, though small ones can be far off."}, "notes": ["The gradients are for atoms at rest. Vzz is the tensor's principal value of largest size. A coupling is the size of eQVzz/h, for the isotope's tabulated quadrupole moment Q (Stone, IAEA, INDC(NDS)-0833, 2021). A site's number counts its element's sites in the structure's order.", "Spin–orbit coupling is left out, which can move the gradients at and beside In. In our tests it moved some heavy elements' by next to nothing, and Bi's in Bi₂Se₃ by over half."], "caution": "Some of these results are doubtful; see the notes after them.", "structure": {"cell": {"a": 5.611, "b": 4.432, "c": 7.132}, "sites": [["La", "2e", 0.25, 0, 0.262], ["Pd", "2b", 0, 0.5, 0], ["Pd", "2e", 0.25, 0, 0.8427], ["In", "2f", 0.25, 0.5, 0.6337]], "relaxed_in": "r²SCAN", "starting_structure": "a calculated one from the Alexandria database"}, "values": {"sites": {"La": {"Vzz_1e21_V_per_m2": 3.32, "asymmetry": 0.03, "isotope": "139La", "quadrupole_coupling_size_MHz": 16.5, "highest_NQR_line_MHz": 3.54}, "Pd1": {"Vzz_1e21_V_per_m2": -10.9, "asymmetry": 0.71, "isotope": "105Pd", "quadrupole_coupling_size_MHz": 174, "highest_NQR_line_MHz": 48.4}, "Pd2": {"Vzz_1e21_V_per_m2": 12.7, "asymmetry": 0.76, "isotope": "105Pd", "quadrupole_coupling_size_MHz": 203, "highest_NQR_line_MHz": 56.0}, "In": {"Vzz_1e21_V_per_m2": 10.4, "asymmetry": 0.57, "Vzz_axis": "along a", "isotope": "115In", "quadrupole_coupling_size_MHz": 195, "highest_NQR_line_MHz": 31.6}}}, "ground_state": {"method": "r²SCAN", "program": "our DFT code", "energy_above_hull_meV_per_atom": 15, "magnetic_order": "none"}, "notes_on_the_results": {"notes": ["By Löwdin's projections, In's p orbital along the axis of Vzz holds 0.68 electrons, and the two across it 0.78 each on average. These counts move charge from anions to cations, so they compare only between sites with like neighbours, and to about 0.03 electron. In our tests an imbalance of under 0.2 electron followed the gradient poorly.", "The gradient at Pd1 and Pd2 is what is left of large parts that cancel. In our repeats of gradients over 0.3 × 10²¹ V/m² that passed our other checks, our DFT code's and VASP's sizes differed by over a quarter at 3 of 36 sites of Pd and 12 of 55 of Pt.", "At La, Pd1 and Pd2, a coarser mesh of k-points may change the gradient by up to a quarter, or by 0.04 × 10²¹ V/m² where it is small.", "The remaining notes are on the crystal's structure and ground state.", "The crystal lies 15 meV per atom above another structure of this formula, a measured one (COD 2000487) in space group P6_3/mmc."]}, "run_times": {"this_property": ["Our DFT code, r²SCAN single point with electric field gradients, 2 runs (8 atoms): 12 s (1,056 k-points) and 22 s (2,080 k-points) on 16 vCPUs (AMD EPYC).", "Our DFT code, r²SCAN single point (8 atoms, 480 k-points): 39 s on 4 vCPUs (Intel Xeon).", "Together these used 12 vCPU-minutes."]}}